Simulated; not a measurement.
{"material": "amorphous La₂Si₂O₇", "nominal_atomic_percent": {"La": 18.18, "O": 63.64, "Si": 18.18}, "how_its_cells_were_made": "The learned potential PET-MAD-S 1.6 cooled 6 melts of about 99 atoms (starting temperature 3800 to 4200 K) at 85 to 92 K/ps, with its pressure corrected to DFT's, to 45% of their starting temperature, and then to 300 K in a few ps. VASP, in r²SCAN+rVV10 without spin, then relaxed each glass's atoms and volume at 0 K. Springs kept the hot anions from pairing. So fast a quench leaves more disorder than a real glass has, and the composition may really crystallise or unmix.", "cell": "Number 1 of 6. One cell's values scatter about the glass's.", "atoms_in_the_cell": {"La": 18, "O": 63, "Si": 18}, "structure": {"method": "A learned potential's quench, last relaxed in r²SCAN+rVV10 by our DFT code.", "cubic_cell_side_angstrom": 11.289, "positions_angstrom": {"La": [[11.21, 3.79, 4.92], [3.27, 6.17, 3.13], [3.87, 10.4, 8.51], [1.02, 9.48, 1.18], [7.84, 9.47, 8.12], [3.07, 9.49, 4.65], [4.01, 0.96, 1.93], [10.78, 0.83, 8.69], [10.78, 1.8, 1.48], [3.81, 6.54, 10.41], [4.05, 2.34, 5.43], [5.28, 2.83, 10.27], [10.06, 6.45, 9.52], [10.95, 9.12, 6.15], [7.11, 7.08, 1.22], [5.58, 6.63, 6.32], [8.14, 3.33, 7.39], [6.82, 9.89, 4.37]], "O": [[10.23, 10.69, 1.42], [3.12, 0.53, 4.2], [9.17, 6.19, 0.54], [1.92, 8.41, 2.99], [0.81, 0.52, 11.03], [10.17, 10.12, 8.02], [4.28, 3.58, 3.53], [5.11, 3.07, 1.22], [8.29, 0.95, 2.15], [7.81, 5.64, 5.46], [1.67, 4.22, 7.52], [3.51, 4.29, 9.46], [7.14, 7.51, 3.74], [7.21, 5.44, 8.12], [0.42, 7.56, 7.98], [4.98, 1.24, 8.55], [2.03, 0.49, 8.79], [5.6, 5.49, 2.36], [9.75, 1.76, 10.54], [8.33, 1.83, 4.63], [10.8, 1.33, 4.04], [1.26, 2.76, 9.7], [6.03, 0.91, 3.6], [9.97, 4.94, 6.71], [4.25, 7.55, 1.3], [5.74, 0.6, 0.26], [7.84, 7.49, 9.79], [9.22, 10.68, 5.27], [6.66, 8.72, 6.33], [8.82, 3.64, 0.72], [9.15, 7.47, 7.28], [1.66, 5.45, 5.17], [1.61, 2.27, 5.01], [2.4, 5.55, 0.95], [10.07, 1.79, 6.51], [3.27, 1.62, 11.01], [6.07, 5.7, 10.62], [2.69, 8.36, 9.36], [6.12, 2.48, 6.6], [6.97, 3.29, 3.02], [8.03, 10.59, 11.22], [1.42, 0.82, 2.48], [4.17, 7.45, 4.77], [5.42, 7.26, 8.66], [5.86, 9.24, 0.52], [6.04, 10.17, 9.47], [8.55, 5.59, 2.73], [7.52, 2.86, 9.67], [1.25, 5.42, 9.88], [2.84, 6.59, 7.44], [7.98, 9.54, 2.34], [0.94, 10.74, 4.96], [5.15, 11.23, 6.41], [11.14, 4.74, 0.65], [2.23, 9.12, 6.92], [7.56, 0.59, 7.65], [9.69, 6.93, 4.79], [9.66, 4.15, 9.39], [0.5, 7.32, 0.12], [4.79, 9.77, 2.86], [10.39, 3.98, 2.78], [3.31, 10.06, 0.74], [3.99, 4.67, 6.21]], "Si": [[1.95, 1.31, 10.21], [8.26, 6.44, 4.04], [8.92, 3.15, 10.44], [7.37, 1.75, 3.3], [9.19, 6.26, 6.26], [8.63, 10.71, 1.48], [0.99, 5.78, 0.24], [1.37, 0.84, 4.16], [9.63, 0.95, 5.15], [9.64, 4.88, 1.52], [1.98, 7.89, 7.98], [4.47, 9.14, 1.41], [1.94, 4.12, 9.14], [6.69, 6.44, 9.29], [6.4, 10.57, 10.98], [2.53, 5.25, 6.52], [6.03, 1.0, 7.32], [5.53, 3.9, 2.52]]}}, "density": {"method": "The volume that VASP's r²SCAN+rVV10 gave after the learned potential's quench.", "known_error": "It was 4% from the measured density (root mean square) in 45 oxide glasses and dense films.", "g_per_cm3": 4.63}, "thermal_conductivity": {"method": "Calculated by the harmonic theory of Allen and Feldman, in r²SCAN+rVV10 without spin, by our plane-wave PAW DFT code. That relaxed the cell's atoms again at its volume, to 0.003 eV/Å, and found its force constants by perturbation theory, at 500 eV and Γ. They were interpolated to 4×4×4 wavevectors, with the long-ranged forces of the Born charges. A mode's diffusivity sums its couplings to the others by the heat flux, and we gave that sum's delta function a Gaussian's standard deviation of 1.2 meV, which is four spacings of the lower half of the modes. The modes have Bose–Einstein statistics, and the structure is frozen at every temperature. Anharmonicity, the long free paths of sound waves, any electrons' heat and a film's interfaces are left out.", "known_error": "It usually reads low, and it failed its check on films. For about 55 bulk oxide glasses at room temperature, it gave a median 0.8 of the measured value, and 0.65 to 1.1 for eight in ten. About a quarter of those were measured as diffusivities, which we multiplied by our own heat capacities. For 19 oxide and nitride films the median was 0.8 too, but that range was 0.5 to 1.6, and it predicted the changes between one laboratory's films no better than assuming none. In–Zn and In–Ga–Zn oxides read 0.45 to 0.75, and no oxide of Hf or Zr could be checked. Other temperatures are nearly unchecked, and the cold values can be much lower still, as Si₃N₄'s was at 100 K.", "at_300_k_w_per_m_k": 0.619, "along_x_y_and_z_at_300_k_w_per_m_k": [0.658, 0.57, 0.628], "by_temperature_w_per_m_k": {"100 K": 0.37, "150 K": 0.471, "200 K": 0.538, "250 K": 0.584, "300 K": 0.619, "400 K": 0.664, "500 K": 0.691, "600 K": 0.708}}, "dielectric_response": {"method": "Perturbation theory in r²SCAN+rVV10 by our DFT code, on a shifted 2×2×2 mesh, with the ions' part from the harmonic modes at Γ. One soft mode can dominate that part in a cell.", "known_error": "These weren't themselves checked against measurements. In 356 oxide cells both constants were a median 2% above those of a method in VASP, whose static constant erred by about 25% against measured oxides. That one was 1.6 to 1.8 times too high for five of nine films with much La or Zr, and only 0.4 to 0.6 of the four highest measured constants, those of Nb₂O₅, SrTa₂O₆, LaLuO₃ and a bismuth borate.", "electronic_dielectric_constant": 3.27, "static_dielectric_constant": 14.0, "mean_born_charges_e": {"La": 4.04, "O": -2.06, "Si": 3.17}}, "run_times": ["r²SCAN+rVV10 relaxation, perturbation theory with a field and Allen–Feldman sums in our DFT code (99 atoms): 573 s on 16 vCPUs (AMD EPYC)."]}